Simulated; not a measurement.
{"step": "cyclo[C(C(CH3)2)CHCHC(CH3)(O)CHCH]* + O* → cyclo[C(C(CH2)(CH3))CHCHC(CH3)(O)CHCH]* + OH*", "face": "Ru(10-11)", "about": "Part of a network of reactions for the thermal atomic layer deposition of Ru on itself. The slab was cut from the crystal at rev-vdW-DF2's lattice (a = 2.711, c = 4.276 Å), and is 6.5 Å thick, with its lowest 50% of atoms held. In rev-vdW-DF2 its surface energy is 10% above that of the lowest face that was tried, (0001). In rev-vdW-DF2's tests of this slab with Cl, CO and an adatom, a finer k-mesh than the energies' moved an energy of adsorption by up to 0.02 eV (1.0%), a wider cell (where the site was the same) by 0.008 eV (0.4%), and more held layers by 0.09 eV (4.8%), where the percentages are of those energies' mean size.", "method": "Plane-wave PAW DFT in our DFT code. rev-vdW-DF2 made the structures and vibrations, from starts that learned potentials proposed, and r²SCAN+rVV10, optB88-vdW and RPBE are single points on those structures. optB88-vdW is close kin to rev-vdW-DF2, so their agreement shows little, and RPBE has no dispersion, so it binds large fragments too weakly. A star marks what is adsorbed. Each fragment is alone in its cell on a clean face, where a film that grows is crowded and rough. Energies are electronic, with no zero-point energy unless they say so. The slab is Ru96, with its lowest 48 atoms held, in a cell of 1.59 nm² by 25 Å, with a dipole correction. Its k-mesh is 2×2 shifted for structures and 2×2 shifted for energies, which are extrapolated from a Gaussian smearing of 0.2 eV. Each energy had a search for lower electronic states. rev-vdW-DF2's also tested for a magnet, and the other methods have spin only where it found one. Wavenumbers are with the slab held still, so by the reduced mass the stretch of a bond to one of its atoms is too low, by up to about half where that atom is much the lighter. Reactants and products are each at their lowest found, and apart, from runs that aren't among those timed here. Atoms count as bonded within 1.22 times the sum of their covalent radii plus 0.1 Å, and hollows of different stacking aren't told apart.", "search": "The learned potential PET-MAD began 18 scans and 40 guesses with the bonds half made, and refined the lowest, which it also tried at 24 other places. Another learned potential climbed from 32 copies of the lowest tops. DFT tried 3 of the lowest paths, and a lower one may exist. Moves between sites and conformers are taken to be faster than the step. One calculator jumped between all these structures, which is the likely cause of any warning on its trajectory's energy.", "known_errors": ["Against 15 barriers of small molecules on Ru, Rh, Ir and NiAl, derived from measurements (three are those of functionals that match molecular beams, one of them RPBE), the mean absolute error was 0.41 eV (46% of the mean size) in rev-vdW-DF2, 0.50 (55%) in r²SCAN+rVV10, 0.35 (39%) in optB88-vdW and 0.16 (18%) in RPBE. On average rev-vdW-DF2 put the 7 from the gas 0.56 eV (77%) too low, the 5 splittings on the surface 0.29 eV (31%) too low and the 3 recombinations 0.28 eV (22%) too high. In rev-vdW-DF2, 29 differences between them of over 0.2 eV (0.87 on average) were 58% off, and 86% had the right sign. So rev-vdW-DF2 missed our pass mark (0.2 eV and 25%, with differences under 50% off and 85% right in sign). RPBE met it. Trends between faces are barely tested. No measured case had a halogen, a precursor or a large ligand, or was on Mo or a silicide.", "A random 162 steps were searched again on PET-MAD alone, about three times as hard and from another seed. In rev-vdW-DF2 its top was over 0.1 eV lower (about 14% of a typical barrier) in 24, and that much higher in 11. Only 10 of the lower ones were converged saddles that lead to the products, and those were at most 0.5 eV lower.", "As a test of the program alone, VASP made r²SCAN+rVV10 single points on the same structures for 1099 steps of smaller fragments without spin. Its barriers differed from our DFT code's by a mean 0.004 eV (0.6% of their mean size), and by at most 0.03."], "outcome": "The top is a saddle that was converged on DFT's forces, with a negative curvature along its mode. DFT relaxations from its two sides gave the structures before and after it. Those could stop at 0.05 eV/Å, so either may be a shelf and no true minimum.", "top_above_the_reactants_eV": {"rev-vdW-DF2": 1.3, "r²SCAN+rVV10": 1.38, "optB88-vdW": 1.29, "RPBE": 1.29, "range": "0.09 eV, 7% of their mean size (0.09 eV without RPBE)"}, "reaction_energy_eV": {"rev-vdW-DF2": 0.07, "r²SCAN+rVV10": 0.03, "optB88-vdW": 0.12, "RPBE": 0.21, "range": "0.18 eV, 167% of their mean size (0.09 eV without RPBE)", "signs": "too near zero to tell"}, "rates": {"about": "By transition-state theory, at kT/h over the highest in free energy of the top and the two sides, with no tunnelling, diffusion or count of equivalent paths. Where two fragments meet, a constant is per site, and is to be multiplied by both coverages. The adsorbate's atoms vibrate harmonically on a rigid slab, with imaginary modes and those under 50 cm⁻¹ raised to that, which understates the entropy of what is loosely bound.", "°C": [200, 300, 400], "forward": {"rev-vdW-DF2_zero_point_change_to_the_top_eV": -0.11, "rev-vdW-DF2_prefactor_over_the_top_at_300_°C_per_s": "9.3e+12", "log10_rate_constant_per_s": {"rev-vdW-DF2": [0.2, 2.5, 4.1], "r²SCAN+rVV10": [-0.7, 1.8, 3.5], "optB88-vdW": [0.3, 2.5, 4.1], "RPBE": [0.3, 2.6, 4.2], "range": [1.0, 0.8, 0.7], "range_without_RPBE": [1.0, 0.7, 0.6]}}, "backward": {"rev-vdW-DF2_zero_point_change_to_the_top_eV": -0.08, "rev-vdW-DF2_prefactor_over_the_top_at_300_°C_per_s": "8.5e+12", "log10_rate_constant_per_s": {"rev-vdW-DF2": [0.6, 2.8, 4.3], "r²SCAN+rVV10": [-0.6, 1.7, 3.4], "optB88-vdW": [1.2, 3.2, 4.7], "RPBE": [2.2, 4.1, 5.4], "range": [2.8, 2.4, 2.0], "range_without_RPBE": [1.8, 1.5, 1.3]}}}, "in_rev-vdW-DF2": {"apart": {"cyclo[C(C(CH3)2)CHCHC(CH3)(O)CHCH]*": "C to 1 Ru (×6); O to 2 Ru", "O*": "O to 3 Ru", "cyclo[C(C(CH2)(CH3))CHCHC(CH3)(O)CHCH]*": "C to 1 Ru (×6); C to 2 Ru; O to 2 Ru", "OH*": "O to 3 Ru"}, "along_the_path": {"before": {"eV_against_the_top_on_the_structures_mesh": -0.91, "parting_C1–H2_Å": 1.09, "forming_H2–O25_Å": 2.24, "bonded": "C to 1 Ru (×6); O to 2 Ru; O to 3 Ru"}, "top": {"eV_against_the_top_on_the_structures_mesh": 0.0, "parting_C1–H2_Å": 1.43, "forming_H2–O25_Å": 1.17, "bonded": "C to 1 Ru (×5); O to 2 Ru; O to 3 Ru"}, "after": {"eV_against_the_top_on_the_structures_mesh": -0.14, "parting_C1–H2_Å": 1.95, "forming_H2–O25_Å": 1.0, "bonded": "C to 1 Ru (×3); C to 2 Ru (×2); O to 2 Ru; O to 3 Ru"}}, "at_the_top": {"bonds_to_the_slab_Å": {"C10–Ru(s)": [2.16], "C11–Ru(s)": [2.38], "C13–Ru(s)": [2.16], "O20–Ru(s)": [2.09, 2.09], "C21–Ru(s)": [2.16], "C23–Ru(s)": [2.36], "O25–Ru(s)": [2.09, 2.1, 2.12]}, "own_bonds_Å": {"C1–C5": 1.4, "C5–C6": 1.51, "C5–C10": 1.45, "C10–C11": 1.47, "C11–C13": 1.44, "C13–C15": 1.51, "C15–C16": 1.53, "C15–O20": 1.47, "C15–C21": 1.51, "C10–C23": 1.47, "C21–C23": 1.44, "H2–O25": 1.17}, "bader_charge_e": -1.51, "bader_charges_e": {"C1": -0.16, "C5": 0.0, "C6": 0.01, "C10": -0.11, "C11": -0.14, "C13": -0.13, "C15": 0.46, "C16": 0.02, "O20": -0.95, "C21": -0.13, "C23": -0.14, "O25": -0.98}, "work_function_eV": {"clean": 5.2, "with_it": 4.29}, "d_band_centre_of_the_bonded_atoms_when_clean_eV": -1.38, "largest_move_of_a_slab_atom_Å": 0.1, "wavenumbers_cm-1": "1147i 70 81 117 130 183 189 213 240 242 264 279 286 324 330 343 357 421 455 467 475 525 530 547 574 591 613 647 668 713 798 814 821 840 892 904 906 922 972 982 1002 1022 1047 1058 1086 1122 1147 1190 1211 1241 1275 1304 1321 1338 1346 1353 1367 1406 1423 1425 1436 1441 1512 2904 2934 2943 2955 2968 3011 3014 3017 3018 3021 3026 3098", "structure_Å": "C1 0.00 0.00 3.23; H2 0.83 -0.54 2.20; H3 0.48 -0.56 4.04; H4 0.27 1.06 3.19; C5 -1.27 -0.44 2.84; C6 -1.66 -1.84 3.24; H7 -2.37 -1.80 4.09; H8 -0.78 -2.41 3.56; H9 -2.15 -2.40 2.42; C10 -2.24 0.39 2.14; C11 -3.62 -0.08 1.95; H12 -3.85 -1.11 2.25; C13 -4.73 0.83 1.93; H14 -5.68 0.42 2.28; C15 -4.53 2.28 2.31; C16 -4.81 2.52 3.79; H17 -4.70 3.59 4.03; H18 -4.10 1.94 4.41; H19 -5.83 2.21 4.04; O20 -5.51 3.10 1.58; C21 -3.14 2.76 1.93; H22 -2.90 3.77 2.29; C23 -2.04 1.83 1.93; H24 -1.06 2.24 2.23; O25 1.39 -0.91 1.23; Ru(s) -1.85 0.05 0.04; Ru(s) -4.51 0.46 -0.19; Ru(s) -4.78 4.32 0.05; Ru(s) -6.58 2.16 0.05; Ru(s) -2.73 2.59 -0.19; Ru(s) 1.89 0.49 -0.25; Ru(s) 0.14 -1.64 -0.27; Ru(s) 2.75 -2.01 0.05"}}, "notes": ["Whatever has over nine atoms other than H is in a wider cell than the rest. Each energy is taken against its own cell's clean slab."], "run_times": ["a search for a fragment's poses with the learned potential PET-MAD (120 atoms): 805 s on 16 vCPUs (Intel Xeon).", "a search for a step's saddles with the learned potential PET-MAD (121 atoms): 2,833 s on 16 vCPUs (Intel Xeon).", "rev-vdW-DF2 search for a saddle and its ends in our DFT code, with the learned potential PET-MAD choosing the steps (121 atoms): 4,053 s on 16 vCPUs (Intel Xeon).", "rev-vdW-DF2 relaxation of a slab in our DFT code (96 atoms): 107 s on 16 vCPUs (Intel Xeon).", "rev-vdW-DF2 single point on a slab in our DFT code, with a search for lower electronic states, 3 runs (96 to 121 atoms): 45 to 494 s each on 16 vCPUs (AMD EPYC, Intel Xeon).", "r²SCAN+rVV10 single point on a slab in our DFT code, with a search for lower electronic states, 2 runs (96 to 121 atoms): 422 to 1,014 s each on 16 vCPUs (Intel Xeon).", "optB88-vdW single point on a slab in our DFT code, with a search for lower electronic states, 2 runs (96 to 121 atoms): 58 to 97 s each on 16 vCPUs (AMD EPYC).", "RPBE single point on a slab in our DFT code, with a search for lower electronic states, 2 runs (96 to 121 atoms): 39 to 66 s each on 16 vCPUs (AMD EPYC).", "searches for saddles and their ends with a learned potential, and not DFT (121 atoms): 15 s on one shared H100.", "rev-vdW-DF2 force constants of an adsorbate by finite differences in our DFT code, 5 runs (121 atoms): 1,116 to 4,697 s each on 16 vCPUs (AMD EPYC, Intel Xeon)."]}